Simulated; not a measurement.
{"formula": "MnFe4SiB2", "space_group": "I4/mcm", "property": "electric field gradients and quadrupole couplings", "method": {"name": "r²SCAN", "program": "dft", "known_error": "In our tests on 74 crystals, none a known magnet or with a U, 83 quadrupole couplings lay typically 10% from the measured ones, but small ones can be far off, and in four salts with nearly degenerate d orbitals Fe's Mössbauer splittings were mostly 1.6 to 3 times too large."}, "notes": ["The gradients are for atoms at rest. Vzz is the tensor's principal value of largest size. A coupling is the size of eQVzz/h, for the isotope's tabulated quadrupole moment Q (Stone, IAEA, INDC(NDS)-0833, 2021).", "The gradients are those of the magnetic state, whose order, uneven filling of the orbitals or slight distortion can give a site a gradient or an asymmetry that the structure's symmetry forbids. Where it makes a site's atoms differ, the largest is given. An NQR line leaves out the hyperfine field of that order, which would split it.", "The remaining notes are on the crystal's structure and ground state.", "r²SCAN puts the magnetic metals Cr, Fe and Co too low in energy beside many of their compounds, so one that has been made can seem unstable, most of all where that element is among its competing phases.", "r²SCAN can give a metal moments that are too large, or that the real one lacks, and can choose the wrong order."], "caution": "Some of these results are doubtful; see the notes after them.", "structure": {"cell": {"a": 5.557, "c": 10.23}, "sites": [["Mn", "4c", 0, 0, 0], ["Fe", "16l", 0.167, 0.667, 0.1393], ["Si", "4a", 0, 0, 0.25], ["B", "8h", 0.3805, 0.8805, 0]], "relaxed_in": "r²SCAN", "starting_structure": "a calculated one from the Materials Project"}, "values": {"sites": {"Mn": {"Vzz_1e21_V_per_m2": 2.07, "asymmetry": 0.0, "isotope": "55Mn", "quadrupole_coupling_size_MHz": 16.5, "highest_NQR_line_MHz": 4.96}, "Fe": {"Vzz_1e21_V_per_m2": 2.72, "asymmetry": 0.03}, "Si": {"Vzz_1e21_V_per_m2": 0.24, "asymmetry": 0.0}, "B": {"Vzz_1e21_V_per_m2": -0.28, "asymmetry": 0.76, "Vzz_axis": "at right angles to c", "isotope": "11B", "quadrupole_coupling_size_MHz": 0.277, "highest_NQR_line_MHz": 0.151}}}, "ground_state": {"method": "r²SCAN", "program": "dft", "energy_above_hull_meV_per_atom": 31, "magnetic_order": "ferromagnetic"}, "notes_on_the_results": {"notes": ["By Löwdin's projections, B's p orbital along the axis of Vzz holds 0.99 electrons, and the two across it 0.94 each on average. These counts move charge from anions to cations, so they compare only between sites with like neighbours, and to about 0.03 electron. In our tests an imbalance of under 0.2 electron followed the gradient poorly.", "At Mn, Fe and Si, a coarser mesh of k-points may change the gradient by up to a quarter, or by 0.04 × 10²¹ V/m² where it is small."]}, "run_times": {"this_property": ["r²SCAN single point with electric field gradients, 2 runs (16 atoms, spin-polarised): 28 s (600 k-points) and 41 s (1,152 k-points) on 16 vCPUs (AMD EPYC).", "r²SCAN single point (16 atoms, 600 k-points, spin-polarised): 36 s on 16 vCPUs (AMD EPYC).", "Together these used 28 vCPU-minutes."]}}